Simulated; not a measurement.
{"formula": "ZnO2", "space_group": "Pa-3", "property": "band gap's change with temperature", "method": {"name": "the non-adiabatic theory of Allen, Heine and Cardona, with r²SCAN's electrons and harmonic phonons from displaced atoms in a supercell, and a learned potential's thermal expansion", "program": "VASP 6.6.1, with our DFT code for the Born charges, the electronic permittivity and the expansion's effect on the gap; UPET 0.3.1 for the learned potentials; phonopy 4.13.0 to test the phonons; and our own scripts for the force constants, the longest polar waves, Fröhlich's estimate and the expansion", "known_error": "In our tests on tetrahedral group IV, III–V and II–VI semiconductors, 12 slopes near 300 K were typically 12% off measurement, mostly too gentle, and 15 zero-point shifts 40% off (most against the values in Miglio et al., arXiv:2011.12765), mostly too large in size, but other crystals may err far more: in LiH the method missed nearly all of the gap's measured fall from 0 to 300 K."}, "notes": ["Each shift, and each change of the cell, is from the static crystal, whose atoms are at rest. A band edge's shift is positive upward in energy. The edges' wave vectors are the ground state's, and a real or warm crystal may order its valleys otherwise. Excitons, spin–orbit coupling and the phonons' anharmonicity are left out.", "The thermal expansion is by the quasi-harmonic approximation to first order, in the learned potential PET-OMAD, on a structure that the potential relaxed and DFT didn't. Its strains are put on the cell that is given, and DFT gives their effect on the gap.", "Such potentials' expansions are typically 10 to 20% off measurement, and sometimes far more.", "The phonons were calculated in one supercell, of 96 atoms and with one wave vector for its electrons, and interpolated to a mesh of 18×18×18, with a correction for longer polar waves.", "A broadening of the levels by 20 meV leaves the polar phonons' part of the slope unsure by about 20%, and usually too steep.", "Fröhlich's binding, αħω, is what the field of the polar phonons alone would give a carrier at its band edge, and is only for comparison. Its mass is the square of the mean of √m over directions and over the edge's bands, a polar phonon's energy from the edge.", "A band edge's k is in the reciprocal vectors of the cell that is given.", "The gap at 300 K is the ground state's gap plus the shift, so it has that gap's error.", "The remaining notes are on the crystal's structure and ground state.", "The gap in r²SCAN is typically 20 to 30% too narrow, by our tests."], "caution": "The crystal's structure or ground state is in some doubt; see the notes after the results.", "structure": {"cell": {"a": 4.873}, "sites": [["Zn", "4a", 0, 0, 0], ["O", "8c", 0.4122, 0.4122, 0.4122]], "relaxed_in": "r²SCAN", "starting_structure": "a calculated one from the Materials Project"}, "values": {"slope_at_300_K_meV_per_K": -0.9, "zero_point_shift_meV": -933, "shift_at_300_K_meV": -1053, "change_from_0_to_300_K_meV": -120, "band_gap_at_300_K_in_r²SCAN_eV": 1.83, "by_vibrations_at_a_fixed_lattice": {"slope_at_300_K_meV_per_K": -0.84, "zero_point_shift_meV": -917, "shift_at_300_K_meV": -1027}, "by_thermal_expansion": {"slope_at_300_K_meV_per_K": -0.06, "zero_point_shift_meV": -15, "shift_at_300_K_meV": -25}, "valence_edge_at_a_fixed_lattice": {"at": "Γ", "slope_at_300_K_meV_per_K": 0.17, "zero_point_shift_meV": 168, "shift_at_300_K_meV": 187}, "conduction_edge_at_a_fixed_lattice": {"at": "a point near k = (0.19, 0.19, 0.19)", "slope_at_300_K_meV_per_K": -0.68, "zero_point_shift_meV": -749, "shift_at_300_K_meV": -840}, "frohlich_coupling": {"hole": 3.0, "electron": 3.6}, "frohlich_binding_meV": {"hole": 159, "electron": 191}, "frohlich_mass_m_e": {"hole": 1.3, "electron": 1.9}, "mean_electronic_permittivity": 3.8, "mean_static_permittivity": 9.9, "mean_polar_phonon_meV": 53, "mean_phonon_meV": 45, "rms_displacement_along_one_axis_pm": {"O": {"0 K": 5.4, "300 K": 7.4}, "Zn": {"0 K": 4.1, "300 K": 7.5}}, "volume_change_in_a_learned_potential_percent": {"0 K": 0.84, "300 K": 1.37}}, "measured": ["Measured on ZnO2 (Pa-3): band gap 4.5 eV (nanostructure, optical measurement).", "Measured on ZnO2 (Pa-3): band gap 4.6 eV (nanostructure, optical absorption)."], "ground_state": {"method": "r²SCAN", "program": "our DFT code", "energy_above_hull_meV_per_atom": 213, "band_gap_eV": 2.88, "magnetic_order": "none"}, "notes_on_the_results": {"notes": ["A second learned potential, PET-MAD, gives its own expansion, likewise of a structure that it relaxed, which moves the gap by −16 meV at 0 K and −26 meV at 300 K, with a slope of −0.058 meV/K.", "Halving that mesh moves the shifts at 0 and 300 K by 6 and 11 meV, and the slope by 0.05 meV/K.", "In VASP's runs for the vibrations, the gap between the wave vectors of the ground state's edges is 2.80 eV before any shift.", "The remaining notes are on the crystal's structure and ground state.", "Learned potentials relaxed some other structures of this formula and put them higher, and DFT didn't calculate them, so one may still be lower."]}, "run_times": {"this_property": ["Our DFT code, r²SCAN single point, 8 runs (12 atoms): from 4 s (5×5×5 k-mesh) to 9 s (432 k-points) on 4 vCPUs (AMD EPYC), summing to 57 s.", "Our DFT code, r²SCAN DFPT permittivity and Born charges with their ground state (12 atoms, 5×5×5 k-mesh, further k-points of its own for the field's response): 8 s on 4 vCPUs (AMD EPYC).", "The learned potential PET-OMAD, relaxation, and quasi-harmonic phonons in supercells (12-atom unit cell): 2.3 min on 4 vCPUs (AMD EPYC).", "Our DFT code, r²SCAN single point with band energies, 10 runs (12 atoms, 5×5×5 k-mesh): from 5 s (bands at 1 k-point) to 9 s (bands at 35 k-points) on 4 vCPUs (AMD EPYC), summing to 67 s.", "The learned potential PET-MAD, relaxation, and quasi-harmonic phonons in supercells (12-atom unit cell): 2.3 min on 4 vCPUs (AMD EPYC)."]}}